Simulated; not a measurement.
{"property": "capture of carriers at a defect's level", "host": "4H-SiC", "formula": "SiC", "space_group": "P6_3mc", "defect": "Si on a site of C next to an interstitial F", "symbol": "Si_C–F_i", "level": "(+3/+2)", "lies_on": "the quasi-cubic site of C", "series": ["Capture at the levels of Si_C–F_i in 4H-SiC", "Capture at the (+3/+2) level of Si_C in 4H-SiC, alone and with a neighbouring defect", "Capture at the (+3/+2) level of F_i in 4H-SiC, alone and with a neighbouring defect"], "method": "Every value is calculated by DFT, and not measured, in our plane-wave PAW DFT code. Each is under its method's name: the screened hybrid HSE06; DD-r²SCAN, which is r²SCAN with a share of 1/ε∞ = 0.151 of unscreened exact exchange; the middle-range hybrid HISS; or plain r²SCAN, whose gap is too narrow. The cell has 160 sites, on r²SCAN's lattice, with a shifted 2×2×2 k-mesh and smooth cutoffs centred on 510 eV (HSE06 and HISS) and 570 eV (DD-r²SCAN and r²SCAN). Each charge's start came from a search of many sites, shapes and spins in r²SCAN and HSE06, on an earlier build. HSE06 relaxed those starts. To find two states that a downhill path joins, one charge's structure is then given the other charge and relaxed. Each method relaxed both states at those spins, and followed each along the line through the minima, with closed shells kept unpolarised. Lower electronic states were searched for at both minima's structures, and not at the other points. The points take a looser SCF tolerance than the default, which moved a test's energy by under 0.2 meV. Where the carrier leaves its orbital on the defect, the difference of the two curves is extended as a straight line. Levels have Kumagai and Oba's correction (Phys. Rev. B 89, 195205), and count from that method's own band edges. The ions beyond the cell are added, as a second vibration that a point charge displaces, to the relaxation energies, Huang–Rhys factors, light, barriers and cross-sections. Cross-sections follow Alkauskas, Yan and Van de Walle (Phys. Rev. B 90, 075202), on each method's anharmonic curves. All take HSE06's electron–phonon coupling with the bands within 26 meV of the edge, uncorrected for the cell's charge, and a point charge's Sommerfeld factor at HSE06's harmonic mean mass. That analysis is by our own code. There is no spin–orbit coupling, dispersion term, vibrational entropy or narrowing of the gap by vibrations.", "lab_check": {"result": "This kind missed most of the marks that were set before it was compared with measurements. Only its levels passed. The figures are HSE06's, mostly for Si, Ge and GaN, and no gate oxide or silicon nitride was checked.", "levels": "Passed in HSE06 and DD-r²SCAN, and missed in the other two. 55 of 57 were found, and missed by 0.13 eV on average (10% of the gap), and by up to 0.67. DD-r²SCAN's missed by 0.13, HISS's by 0.18 and r²SCAN's by 0.28. Differences within a host missed by 0.14 eV, which is 90% of their mean size, though those over 0.2 eV had the right sign in 93% of pairs. The only three in oxides (Ga₂O₃ and ZnO) were all about 0.4 eV too shallow (34 to 71% of their depth). HSE06's gaps of GaN and AlN are 8% too narrow, and the other hybrids' 5 to 16% too wide. Oxides' gaps may be further off.", "relaxation_energies": "Missed. 20 were too large by 0.17 eV on average (53% of the measured mean), as an offset and not a factor, and the other hybrids' were larger still. In GaN about 0.07 eV of that comes from how the measured ones are defined. Changes within a host were good to 28%, and those over 0.1 eV had the right sign in 96% of pairs. Ten phonon energies were 37% too low, largely as they leave out the ions beyond the cell.", "light": "Missed. All 16 energies were too low, by 0.45 eV on average (17%; DD-r²SCAN's missed by 12% and HISS's by 11%) and by up to 1.3 in ZnO, though changes over 0.2 eV within a host all had the right sign. Ten widths in GaN were within 11% on average, but their order was unreliable.", "cross_sections": "Missed badly. 30 of 44 got a value. The 16 that release under three times their relaxation energy were off by a median factor of 10, and by up to 10⁵. The other 14 were off by a median factor of about 6,000, and by up to 10¹⁰ or more, nearly all too low, as were all 7 at attractive centres.", "barriers": "Missed. The cross-sections' own had a value for only 11, which missed by 0.02 eV on average, or as much as their size. Of the 16 classical barriers on the curves, 8 were under 0.1 eV, and the rest were 0.12 to 2.3 eV. So a high barrier or a small cross-section here doesn't show that the real capture is slow."}, "known_error": "A random sample, of 69 levels of 25 defects, was repeated in HSE06 in a cell about twice as large, at one k-point. In gaps over 2 eV the levels moved by 0.3% of the gap on average, the relaxation energies by 1.5% of their mean and the barriers by 5% of theirs. In narrower gaps those were 1.3%, 7% and 27%, the last mostly in a few cases. Cross-sections typically moved under twofold, but at worst by over 10⁵ (in Ge). By the later, fuller set of those repeats, about one in nine distances between the minima, and one in seven Huang–Rhys factors, moved by 10% or more. Searching 26 crossings in all coordinates changed their barriers by about 20% of their mean, and lowered 5 by over 0.1 eV. In a small cell, VASP's HSE06 repeated 172 sums of the two relaxation energies to 0.3% of their mean in the wider gaps, and to 0.5% in the narrower. In one more it ended in another electronic state, and was 55% higher. A barrier that rests on an extended curve is rough. Searching 61 defects again, with three times the random moves, found a lower state at 7 of their 183 stable charges (4%).", "definitions": "Q is the mass-weighted distance along the straight line from the higher charge's minimum (x = 0) to the lower's (x = 1). A charge's relaxation energy is its energy at the other's structure above its own minimum. Its phonon energy is from the cell's curvature along Q about that minimum, and its Huang–Rhys factor counts the phonons in its relaxation. A barrier on the curves is the least classical energy at which the two states meet, with the carrier at its band's edge. Tunnelling or a crossing off the line can make a real activation energy far lower, and a repulsive centre's field adds to it. Marcus's is (released − λ)²/4λ, for the mean relaxation energy λ, where the two are within twofold. A capture is inverted if it releases more than the final charge's relaxation energy. Light's energies are vertical ones, between the level and that band's edge. They're given where they lie in the gap and both charges keep the carrier on the defect, and don't show that it glows. A width is at half height, for a Gaussian. It takes one vibration along the line for all those in the cell, and so is narrower than they would give wherever soft and stiff ones both take part. A cross-section is for direct capture by many phonons alone, into one final structure, and is the coefficient over √(3kT/m), with the density-of-states mass. It leaves out capture through excited or hydrogen-like states, other vibrations, Auger capture and light, so a real one can be far larger. The carrier is taken to be in its band, though many oxides trap holes by themselves. A host's atom between the sites, with an empty site beside it, has sometimes just swung aside by about 1 Å, with its bonds whole. A small v is a vacancy.", "notes_with_values_in_HSE06_unless_they_name_another_method": ["Some of these results are doubtful; see the notes after them."], "band_gap_eV": {"HSE06": 3.14, "DD-r²SCAN": 3.5, "HISS": 3.68, "r²SCAN": 2.61}, "level_above_valence_band_eV": {"HSE06": 1.03, "DD-r²SCAN": 1.08, "HISS": 1.31, "r²SCAN": 0.56}, "distance_between_the_minima_u½Å": {"HSE06": 3.46, "DD-r²SCAN": 3.41, "HISS": 3.5, "r²SCAN": 3.5}, "longest_move_of_an_atom_Å": {"HSE06": 0.39, "DD-r²SCAN": 0.39, "HISS": 0.4, "r²SCAN": 0.39}, "part_of_each_relaxation_energy_from_ions_beyond_the_cell_eV": 0.09, "states": [{"charge": 3, "net_spin_μB": 0, "structure_in_HSE06": "One Si lies 0.96 Å from a 4-fold site of C, with 1 F at 1.72 Å, 1 C at 1.97 Å and 3 Si at 2.18 to 2.55 Å. One F lies between the sites, with 2 Si at 1.72 to 1.74 Å. Those two atoms are 1.72 Å apart. Of the host's other atoms, these have drawn together: Si–Si from 3.08 to 2.50 Å, Si–Si from 3.08 to 2.56 Å, Si–Si from 3.08 to 2.50 Å and Si–C from 3.15 to 2.03 Å.", "relaxation_energy_eV": {"HSE06": 1.55, "DD-r²SCAN": 1.52, "HISS": 1.78, "r²SCAN": 1.32}, "phonon_energy_meV": {"HSE06": 46, "DD-r²SCAN": 47, "HISS": 49, "r²SCAN": 45}, "Huang_Rhys_factor": {"HSE06": 32.0, "DD-r²SCAN": 31.0, "HISS": 36.0, "r²SCAN": 28.0}}, {"charge": 2, "net_spin_μB": 1, "structure_in_HSE06": "One Si lies 0.72 Å from a 4-fold site of C, with 1 F at 1.68 Å, 3 Si at 2.14 to 2.29 Å and 3 C at 2.58 to 2.68 Å. One F lies between the sites, with 2 Si at 1.65 to 1.68 Å. Those two atoms are 1.68 Å apart.", "relaxation_is_a_rough_one_from_an_extended_curve_in": "HSE06, HISS and r²SCAN", "relaxation_energy_eV": {"HSE06": 1.4, "DD-r²SCAN": 1.34, "HISS": 1.63, "r²SCAN": 1.37}, "phonon_energy_meV": {"HSE06": 38, "DD-r²SCAN": 39, "HISS": 41, "r²SCAN": 36}, "Huang_Rhys_factor": {"HSE06": 35.0, "DD-r²SCAN": 33.0, "HISS": 38.0, "r²SCAN": 36.0}}], "electron_capture": {"reaction": "Si_C–F_i(+3) + e⁻ → Si_C–F_i(+2)", "centre": "attractive", "energy_released_eV": {"HSE06": 2.11, "DD-r²SCAN": 2.43, "HISS": 2.37, "r²SCAN": 2.05}, "barrier_rests_on_an_extended_curve_in": "HSE06, DD-r²SCAN, HISS and r²SCAN", "barrier_on_the_curves_eV": {"HSE06": "0.1 to 0.2, by where the extension begins", "DD-r²SCAN": "0.2 to 0.4, by where the extension begins", "HISS": "0.1 to 0.2, by where the extension begins"}, "Marcus's_barrier_eV": {"HSE06": 0.07, "DD-r²SCAN": 0.17, "HISS": 0.06, "r²SCAN": 0.09}, "emitted_light_eV": {"DD-r²SCAN": 1.08}, "doubts_on_the_cross_section": "An attractive centre often captures much faster through its hydrogen-like states.", "direct_multiphonon_cross_section_at_300_K_cm²": {"r²SCAN": 2.1e-14}, "in_HSE06": {"coupling_eV_per_u½Å": 0.055, "coupling_taken_at": "Si_C–F_i(+2)", "Sommerfeld_factor_at_300_K": 28.0}}, "hole_capture": {"reaction": "Si_C–F_i(+2) + h⁺ → Si_C–F_i(+3)", "centre": "repulsive", "energy_released_eV": {"HSE06": 1.03, "DD-r²SCAN": 1.08, "HISS": 1.31, "r²SCAN": 0.56}, "barrier_on_the_curves_eV": {"HSE06": 0.08, "DD-r²SCAN": 0.07, "HISS": 0.06}, "Marcus's_barrier_eV": {"HSE06": 0.03, "DD-r²SCAN": 0.02, "HISS": 0.02, "r²SCAN": 0.11}, "absorbed_light_that_frees_the_carrier_eV": {"DD-r²SCAN": 2.42}, "doubts_on_the_cross_section": "In HSE06, DD-r²SCAN and HISS the curves cross close to the minimum at which the coupling was taken, where a coupling that is linear in the move vanishes, so the cross-section may be off tenfold or more, mostly by being too small. A point charge overstates the repulsion of so heavy or weakly screened a carrier.", "direct_multiphonon_cross_section_at_300_K_cm²": {"HSE06": 3.8e-21, "DD-r²SCAN": 5e-21, "HISS": 4.5e-21, "r²SCAN": 1.2e-22}, "its_range_among_the_hybrids_in_decades": 0.1, "in_HSE06": {"coupling_eV_per_u½Å": 0.043, "coupling_taken_at": "Si_C–F_i(+2)", "Sommerfeld_factor_at_300_K": 2.2e-05, "coefficient_at_300_K_cm³_per_s": 3.4e-14, "cross_section_cm²": {"150 K": 4.7e-23, "450 K": 3e-20}, "its_activation_energy_near_300_K_eV": 0.15}}, "agreement_between_methods": {"the_level_lies": {"in the gap's lower half": "HSE06, DD-r²SCAN, HISS and r²SCAN"}, "the_electron's_capture_is": {"inverted": "HSE06, DD-r²SCAN, HISS and r²SCAN"}, "the_hole's_capture_is": {"not inverted": "HSE06, DD-r²SCAN, HISS and r²SCAN"}, "range_of_λ_among_the_hybrids_as_percent_of_its_mean": 18}, "atoms_in_HSE06": {"orbital_that_takes_the_carrier": "By Löwdin's projections at x = 0.5 and one k-point, which can make like atoms differ, it has 33% on Si1 (mostly p), 16% on C1 (mostly p), 12% on Si5 (mostly p) and 8% on Si6 (mostly p), and 6% on the half of the atoms that is furthest from the defect.", "bonds_and_near_distances_that_change_most_Å_from_+3_to_+2": ["C1–Si1 1.973 → 2.582", "Si5–C2 2.033 → 2.473", "Si6–C1 2.257 → 1.923", "Si5–Si1 2.555 → 2.291", "Si8–Si5 2.498 → 2.696", "Si5–Si7 2.498 → 2.694"], "columns": "atom | place at x = 0, in Å from the defect's middle | move to x = 1, in Å | moments at x = 0 and 1, in μB", "nearest_atoms": ["F1 | 0.75 -0.42 -0.03 | 0.11 -0.07 0.25 | 0.00 0.05", "Si1 | -0.75 0.42 0.03 | 0.15 -0.08 0.17 | 0.00 0.26", "Si2 | 1.82 -1.05 1.19 | 0.13 -0.08 0.09 | 0.00 0.01", "C1 | -1.49 0.85 -1.75 | -0.19 0.11 -0.32 | 0.00 0.16", "Si3 | -0.03 2.11 1.21 | 0.02 0.02 0.02 | 0.00 0.03", "Si4 | -1.86 -1.04 1.21 | -0.02 -0.02 0.02 | 0.00 0.03", "Si5 | 0.08 -0.05 -2.34 | -0.14 0.08 0.33 | 0.00 0.16", "Si6 | -1.62 0.92 -4.00 | -0.02 0.01 0.01 | 0.00 0.05", "Si7 | 1.66 0.99 -3.97 | -0.09 -0.05 0.02 | 0.00 0.01", "Si8 | -0.03 -1.94 -3.97 | 0.00 0.11 0.01 | 0.00 0.01", "C2 | -0.01 0.00 -4.37 | -0.03 0.02 -0.11 | 0.00 0.00"]}, "curves_in_HSE06": {"columns": "x | Q in u½Å | the cell's energy in eV above its own minimum, of Si_C–F_i(+3) | of Si_C–F_i(+2). Brackets mark a point that the curve leaves out, as one charge's electrons are changing their state there or before it, and a dash one that wasn't obtained.", "points": ["-0.69 | -2.39 | 2.661 | –", "-0.55 | -1.89 | 1.451 | –", "-0.39 | -1.35 | 0.638 | –", "-0.25 | -0.87 | 0.235 | (1.496)", "0.00 | 0.00 | 0.000 | (1.156)", "0.25 | 0.87 | 0.152 | 0.803", "0.50 | 1.73 | 0.506 | 0.419", "0.75 | 2.60 | 0.960 | 0.118", "1.00 | 3.46 | 1.459 | 0.000", "1.28 | 4.43 | 2.050 | 0.175", "1.51 | 5.24 | (2.464) | (0.570)", "2.17 | 7.51 | – | (3.455)"]}, "host_crystal": {"primitive_cell_Å": ["3.0779 0.0000 0.0000", "-1.5390 2.6655 0.0000", "0.0000 0.0000 10.0772"], "supercell_matrix": [[0, 4, 0], [2, -1, -1], [-5, -2, 0]], "nearest_image_Å": 12.3, "means_over_directions_in_r²SCAN": {"optical_permittivity": 6.64, "static_permittivity": 10.0, "mean_longitudinal_optical_phonon_meV": 121}, "masses_of_one_band_and_valley_in_HSE06": {"electron": {"density_of_states": 0.35, "harmonic_mean": 0.34}, "hole": {"density_of_states": 1.6, "harmonic_mean": 0.68}}}, "notes_on_the_results": {"notes_with_values_in_HSE06_unless_they_name_another_method": ["Si_C–F_i(+2) is never the lowest charge (a negative U), by at least 0.41 eV: +3 and +1 are equal at 0.62 eV from the valence band's edge.", "In DD-r²SCAN the relaxation energy of Si_C–F_i(+2) is from a calculated point that the curves leave out, where the carrier has partly spread. The extended curve passes above it, at 1.49 eV, since the spreading lowers that point and the extension can overshoot.", "In r²SCAN the curves leave out one or more points at or between the minima, from where the energy or slope breaks from their trend, so barriers beyond that are less sure."]}, "run_times": ["HSE06 relaxation and search for lower electronic states in our DFT code, 3 runs (161 atoms): 26 to 36 s each on one H100.", "HSE06 in our DFT code: both charges' relaxations, the points of both curves, and the searches for lower electronic states (161 atoms): 220 s on one H100.", "HSE06 relaxation of the perfect supercell, and band edges in the primitive cell, in our DFT code (160 atoms): 17 s on one H200.", "HSE06 electron–phonon couplings with the band edges in our DFT code (161 atoms): 142 s on one H100.", "DD-r²SCAN in our DFT code: both charges' relaxations, the points of both curves, and the searches for lower electronic states (161 atoms): 319 s on one H100.", "DD-r²SCAN relaxation of the perfect supercell, and band edges in the primitive cell, in our DFT code (160 atoms): 17 s on one H200.", "HISS in our DFT code: both charges' relaxations, the points of both curves, and the searches for lower electronic states (161 atoms): 257 s on one H100.", "HISS relaxation of the perfect supercell, and band edges in the primitive cell, in our DFT code (160 atoms): 24 s on one H200.", "r²SCAN in our DFT code: both charges' relaxations, the points of both curves, and the searches for lower electronic states (161 atoms): 1,491 s on 32 vCPUs (AMD EPYC 9755).", "r²SCAN relaxation of the perfect supercell, and band edges in the primitive cell, in our DFT code (160 atoms): 28 s on 32 vCPUs (AMD EPYC)."]}